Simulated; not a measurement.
{"formula": "Er4Rh7Ge6", "space_group": "Im-3m", "property": "pair of antisites", "of": {"defect": "Ge and Rh on each other's sites", "charge": 0}, "method": {"name": "r²SCAN supercell, relaxed in a fixed cell", "program": "our DFT code", "known_error": "It wasn't checked against measurement; in our tests larger cells changed it by up to 0.52 eV, and may change it by more where the two atoms aren't neighbours or leave their sites."}, "notes": ["Two nearby atoms of unlike elements, from among Er, Ge and Rh, were exchanged in a supercell of 68 atoms that repeats every 11.7 Å, and all atoms were relaxed in the fixed cell.", "An element's sites are numbered in the order in which the structure lists them.", "The remaining notes are on the crystal's structure and ground state.", "Er is calculated as trivalent, with its 4f electrons held in the core, so their moment and levels are left out. Its PAW file is pslibrary's, regenerated with an added f projector that was set by agreement with VASP."], "structure": {"cell": {"a": 8.298}, "sites": [["Er", "8c", 0.25, 0.25, 0.25], ["Rh", "2a", 0, 0, 0], ["Rh", "12d", 0.25, 0, 0.5], ["Ge", "12e", 0.3209, 0, 0]], "relaxed_in": "r²SCAN", "starting_structure": "a calculated one from the Materials Project"}, "values": {"energy_to_exchange_two_nearby_atoms_eV": 2.3}, "ground_state": {"method": "r²SCAN", "program": "our DFT code", "energy_above_hull_meV_per_atom": 0, "magnetic_order_without_4f_moments": "none"}, "notes_on_the_results": {"notes": ["The cheapest pair is Ge–Rh2 (2.55 Å), whose exchange takes 2.30 eV.", "The mean distance to the atoms that were nearest to each site goes from 2.57 to 2.70 Å with Rh on Ge's site (4 Rh and 1 Ge, which end at 2.56 to 2.82 Å) and from 2.55 to 2.71 Å with Ge on Rh2's site (1 Rh and 3 Ge, which end at 2.56 to 2.81 Å).", "A learned potential (PET-OMat) gave DFT its first guesses, and found no other low minimum by pushing the atoms around this pair, leaving aside any in which it goes back. Also relaxed: Ge–Rh1 (2.66 Å), 0.56 eV higher. That comparison is only on the relaxation's coarser k-points. Further pairs were relaxed only with that potential, which puts Er–Rh1 (3.59 Å), Er–Ge (2.99 Å) and Er–Rh2 (2.93 Å) higher, though it can misrank them."]}, "run_times": {"this_property": ["The learned potential PET-OMat, relaxations of a supercell with an antisite pair (68 atoms, 5 defect positions): 42 s on 16 vCPUs (AMD EPYC).", "Our DFT code, r²SCAN relaxation in a fixed cell, 3 runs (68 atoms, 16 k-points): from 43 s (5 steps) to 87 s (4 steps) on 16 vCPUs (AMD EPYC), summing to 3.3 min.", "Our DFT code, r²SCAN single point, 5 runs (68 atoms): from 35 s (16 k-points, spin-polarised) to 4.3 min (5×5×5 k-mesh) on 16 vCPUs (AMD EPYC), summing to 9.0 min.", "Our DFT code, r²SCAN single point, 2 runs (17 atoms): 12 s (4×4×4 k-mesh) and 28 s (500 k-points) on 4 vCPUs (AMD EPYC).", "Together these used 3.5 vCPU-hours.", "Its runs, timed or not, include those on the perfect crystal."]}}